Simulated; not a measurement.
{"material": "HfSe₃ on WTeSe", "family": "stacked monolayers of unlike semiconductors", "design": {"first": "WTeSe", "second": "HfSe3"}, "what": "The band offsets of one monolayer on another. The barrier for an electron is the second sheet's conduction edge less the first's, and for a hole the first's valence edge less the second's. Where a sheet's two faces are of different elements, the one named last faces the other sheet. A polar sheet's free structure may be given either way up. No sheet's stability was tested. Structures are Cartesian, in Å.", "method": "Each free sheet is relaxed in r²SCAN+rVV10 within its structure type, after a rough relaxation in PBEsol. Its band edges against the vacuum are HSE06's, with r²SCAN's shift by spin–orbit coupling. A slightly strained common cell, relaxed in r²SCAN+rVV10, adds the dipole that joining makes. It stands for a twisted or incommensurate stack, on which the spacing and binding depend. The sheets' mixing of states and screening of each other are left out, as are excitons, and an alloy is one ordered cell. All is in VASP, without spin polarisation.", "check_against_measurements": {"summary": "No barrier for electrons was scored against a measurement in this family. Five between dichalcogenides of Mo, W or Pt were missed by 0.07 eV on average (Baranowski 2017, Li 2021, Catanzaro 2023, Zhao 2024, Zhang 2025). The one that was found for another sheet, from MoS₂ into BN, is converted from two measurements for holes that disagree (Xing 2020, Huberich 2026), and the calculation is 1.3 eV under their mean. The barrier for holes failed its check, mostly through doubtful measurements that it missed by up to 2.8 eV, as from WSe₂ into SnS₂ (Zribi 2019). It was 0.4 to 0.5 eV too small into BN from three dichalcogenides (Ulstrup 2019, Sushko 2020, Magorrian 2022), and 0.4 too large from MoSe₂ into PbI₂ (Xiao 2020). From WS₂ into GaS it is 0.97 eV, against 0.58 for stoichiometric GaS and 0.92 for a sulphur-poor film (Lu 2021). The least change below is a guess from those misses. No binding energy was checked.", "properties": {"barrier for electrons": {"bar": "unchecked", "least_change_taken_as_resolved": "0.6 eV"}}, "failed": {"barrier for holes": "an error in a change of 1.12 eV, against a bar of 0.35 and 1.07 for predicting no change, mostly through three doubtful measurements among nine"}}, "caution": "Some of these results are doubtful; see the notes after them.", "first": {"name": "WTeSe", "formula": "WTeSe", "structure_type": "trigonal prisms, like MoS₂", "edges_against_the_facing_vacuum_eV": {"r2SCAN": {"valence": -5.487, "conduction": -4.011}, "HSE06": {"valence": -5.675, "conduction": -3.876}, "HSE06_with_spin_orbit_shift": {"valence": -5.42, "conduction": -3.926}}, "edges_in_this_cell's_zone": ["K", "K"], "gap_eV": 1.493, "least_direct_gap_eV": 1.493, "vacuum_rise_from_far_to_facing_side_eV": 0.772, "before_relaxing": {"symbols": ["Se", "W", "Te"], "cell": [[3.3667, 0.0, 0.0], [-1.68335, 2.915648, 0.0], [0.0, 0.0, 17.626594]], "positions": [[-0.0, 1.943765, 7.0], [0.0, 0.0, 8.681272], [-0.0, 1.943765, 10.626594]]}, "relaxed": {"symbols": ["Se", "W", "Te"], "cell": [[3.420132, 0.0, 0.0], [-1.710066, 2.961921, 0.0], [0.0, 0.0, 17.471381]], "positions": [[-0.0, 1.974614, 7.0], [-0.0, 0.0, 8.614194], [-0.0, 1.974614, 10.471381]]}}, "second": {"name": "HfSe3", "formula": "HfSe3", "structure_type": "chains of trigonal prisms, like ZrSe₃", "edges_against_the_facing_vacuum_eV": {"r2SCAN": {"valence": -5.581, "conduction": -4.835}, "HSE06": {"valence": -5.812, "conduction": -4.623}, "HSE06_with_spin_orbit_shift": {"valence": -5.667, "conduction": -4.614}}, "edges_in_this_cell's_zone": ["Γ", "0.60 Å⁻¹ from Γ"], "gap_eV": 1.053, "least_direct_gap_eV": 1.245, "vacuum_rise_from_far_to_facing_side_eV": 0.0, "before_relaxing": {"symbols": ["Se", "Hf", "Se", "Se", "Hf", "Se", "Se", "Se"], "cell": [[3.7495, 0.0, 0.0], [0.0, 5.448172, 0.0], [0.0, 0.0, 20.192354]], "positions": [[2.812125, 4.730988, 7.0], [0.937375, 3.537263, 8.615598], [2.812125, 2.343537, 7.0], [2.812125, 3.537263, 10.597301], [2.812125, 0.813177, 11.576756], [0.937375, 0.813177, 9.595053], [0.937375, 5.067623, 13.192354], [0.937375, 2.006902, 13.192354]]}, "relaxed": {"symbols": ["Se", "Hf", "Se", "Se", "Hf", "Se", "Se", "Se"], "cell": [[3.722391, 0.0, 0.0], [0.0, 5.417273, 0.0], [0.0, 0.0, 20.156427]], "positions": [[2.791793, 4.696473, 7.0], [0.930598, 3.517202, 8.612925], [2.791793, 2.337931, 7.0], [2.791793, 3.517202, 10.576239], [2.791793, 0.808565, 11.543501], [0.930598, 0.808565, 9.580187], [0.930598, 5.046568, 13.156427], [0.930598, 1.987836, 13.156427]]}}, "alignment": "type II, with electrons in HfSe₃ and holes in WTeSe, 0.79 eV apart", "barriers_from_first_into_second_eV": {"electron": -0.703, "hole": 0.262}, "stack": {"principal_strains": [[0.0155, -0.017], [0.018, -0.0148]], "spacing_A": 3.518, "rigid_binding_meV_per_A2": 17.32, "rise_of_second_sheet_by_the_dipole_eV": -0.015, "before_relaxing": {"symbols": ["Se", "W", "Te", "Se", "W", "Te", "Se", "W", "Te", "Se", "W", "Te", "Se", "W", "Te", "Se", "W", "Te", "Se", "W", "Te", "Se", "W", "Te", "Se", "W", "Te", "Se", "W", "Te", "Se", "Hf", "Se", "Se", "Hf", "Se", "Se", "Se", "Se", "Hf", "Se", "Se", "Hf", "Se", "Se", "Se", "Se", "Hf", "Se", "Se", "Hf", "Se", "Se", "Se", "Se", "Hf", "Se", "Se", "Hf", "Se", "Se", "Se", "Se", "Hf", "Se", "Se", "Hf", "Se", "Se", "Se"], "cell": [[9.128328, 0.0, 0.0], [-3.61913, 11.077342, 0.0], [0.0, 0.0, 26.903808]], "positions": [[5.235721, 0.738489, 10.471381], [6.578836, 2.215468, 8.857187], [5.235721, 0.738489, 7.0], [3.426156, 6.27716, 10.471381], [4.769271, 7.754139, 8.857187], [3.426156, 6.27716, 7.0], [2.68623, 2.953958, 10.471381], [4.029345, 4.430937, 8.857187], [2.68623, 2.953958, 7.0], [-1.672827, 10.708097, 10.471381], [3.289418, 1.107734, 8.857187], [-1.672827, 10.708097, 7.0], [0.876665, 8.492629, 10.471381], [2.219779, 9.969608, 8.857187], [0.876665, 8.492629, 7.0], [0.136738, 5.169426, 10.471381], [1.479853, 6.646405, 8.857187], [0.136738, 5.169426, 7.0], [-0.603188, 1.846224, 10.471381], [0.739926, 3.323203, 8.857187], [-0.603188, 1.846224, 7.0], [4.166083, 9.600363, 10.471381], [0.0, 0.0, 8.857187], [4.166083, 9.600363, 7.0], [-2.412754, 7.384895, 10.471381], [-1.069639, 8.861873, 8.857187], [-2.412754, 7.384895, 7.0], [5.975648, 4.061692, 10.471381], [-1.809565, 5.538671, 8.857187], [5.975648, 4.061692, 7.0], [3.533847, 3.528898, 19.903808], [4.28504, 5.60119, 18.290883], [2.108729, 5.458014, 19.903808], [2.821288, 4.493456, 16.327569], [1.184629, 6.708925, 15.360307], [2.648381, 7.816659, 17.323621], [5.20914, 4.350279, 13.747381], [3.36094, 6.8521, 13.747381], [3.188035, 10.175303, 19.903808], [7.558358, 1.170253, 18.290883], [5.382046, 1.027077, 19.903808], [2.475475, 11.139861, 16.327569], [4.457947, 2.277988, 15.360307], [5.921699, 3.385722, 17.323621], [4.863327, 10.996684, 13.747381], [6.634258, 2.421164, 13.747381], [0.606342, 1.313429, 19.903808], [1.357535, 3.385722, 18.290883], [8.309551, 3.242546, 19.903808], [-0.106217, 2.277988, 16.327569], [7.385452, 4.493456, 15.360307], [-0.279124, 5.60119, 17.323621], [2.281635, 2.134811, 13.747381], [0.433435, 4.636632, 13.747381], [0.26053, 7.959834, 19.903808], [1.011722, 10.032127, 18.290883], [-1.164589, 9.888951, 19.903808], [-0.45203, 8.924393, 16.327569], [-2.088689, 11.139861, 15.360307], [2.994194, 1.170254, 17.323621], [1.935822, 8.781216, 13.747381], [3.706753, 0.205695, 13.747381], [6.461353, 5.744366, 19.903808], [-1.915783, 7.816658, 18.290883], [5.036234, 7.673483, 19.903808], [5.748793, 6.708924, 16.327569], [4.112134, 8.924393, 15.360307], [5.575886, 10.032127, 17.323621], [-0.991683, 6.565748, 13.747381], [6.288446, 9.067569, 13.747381]]}, "relaxed": {"symbols": ["Se", "W", "Te", "Se", "W", "Te", "Se", "W", "Te", "Se", "W", "Te", "Se", "W", "Te", "Se", "W", "Te", "Se", "W", "Te", "Se", "W", "Te", "Se", "W", "Te", "Se", "W", "Te", "Se", "Hf", "Se", "Se", "Hf", "Se", "Se", "Se", "Se", "Hf", "Se", "Se", "Hf", "Se", "Se", "Se", "Se", "Hf", "Se", "Se", "Hf", "Se", "Se", "Se", "Se", "Hf", "Se", "Se", "Hf", "Se", "Se", "Se", "Se", "Hf", "Se", "Se", "Hf", "Se", "Se", "Se"], "cell": [[9.128328, 0.0, 0.0], [-3.61913, 11.077342, 0.0], [0.0, 0.0, 27.1587]], "positions": [[5.237776, 0.744808, 10.483003], [6.582601, 2.204521, 8.861992], [5.234837, 0.741798, 7.006444], [3.424946, 6.278809, 10.466835], [4.769794, 7.744965, 8.860506], [3.425816, 6.282132, 7.0], [2.691151, 2.964584, 10.474626], [4.032634, 4.420896, 8.856072], [2.686678, 2.955618, 7.002455], [-1.675617, 10.713638, 10.485209], [3.289338, 1.098345, 8.866112], [-1.674474, 10.713031, 7.007284], [0.872571, 8.49478, 10.477321], [2.220261, 9.959944, 8.866352], [0.875343, 8.498894, 7.003871], [0.134156, 5.176955, 10.466261], [1.478655, 6.638112, 8.857528], [0.13655, 5.172375, 7.000438], [-0.601522, 1.853438, 10.483933], [0.742049, 3.313117, 8.861142], [-0.602482, 1.848699, 7.004537], [4.164505, 9.601339, 10.483369], [-0.000663, -0.00861, 8.867521], [4.165514, 9.606068, 7.006036], [6.711711, 7.387392, 10.477367], [-1.071997, 8.853131, 8.86428], [6.714758, 7.391182, 7.001492], [5.980505, 4.067601, 10.469092], [-1.810217, 5.531701, 8.856577], [5.977422, 4.063671, 7.000063], [3.526861, 3.545706, 20.157436], [4.285106, 5.601546, 18.53231], [2.115154, 5.440368, 20.1587], [2.821029, 4.492423, 16.560433], [1.184474, 6.710942, 15.618864], [2.64765, 7.817192, 17.592355], [5.206893, 4.333907, 14.003237], [3.358039, 6.871791, 14.009712], [3.181203, 10.193289, 20.158355], [7.558076, 1.17012, 18.532486], [5.387662, 1.009521, 20.158408], [6.095091, 0.063407, 16.559501], [4.4578, 2.275149, 15.616687], [5.922402, 3.385428, 17.591155], [4.87117, 10.98111, 13.988444], [6.625104, 2.442769, 13.980118], [0.600092, 1.329919, 20.158207], [1.356849, 3.38569, 18.532504], [-0.812086, 3.22415, 20.158619], [-0.107551, 2.278043, 16.560322], [7.384342, 4.493239, 15.616811], [-0.279969, 5.602773, 17.591905], [2.281329, 2.112509, 14.003096], [0.430899, 4.64849, 14.00763], [0.254385, 7.977531, 20.158514], [1.012103, 10.03198, 18.532105], [-1.157112, 9.87208, 20.157953], [-0.451861, 8.92475, 16.559067], [1.531035, 0.060882, 15.617442], [2.994197, 1.170617, 17.592144], [1.948402, 8.770014, 13.997413], [3.698806, 0.221021, 13.987276], [6.454441, 5.761811, 20.158462], [-1.915331, 7.816541, 18.531987], [5.043285, 7.656655, 20.157557], [5.749843, 6.708636, 16.558878], [4.113559, 8.926522, 15.619146], [5.577307, 10.031774, 17.59223], [-0.979848, 6.544993, 13.982135], [-2.848163, 9.085942, 13.985603]]}}, "notes_on_the_results": {"warnings": ["One barrier is too near zero for this method to settle the type of alignment."]}, "run_times": ["r²SCAN+rVV10 relaxation of a free sheet in VASP, on 9×9 k-points (3 atoms): 325 s on 16 vCPUs (Intel Xeon).", "r²SCAN and HSE06 bands of a free sheet in VASP, on 18×18 k-points (3 atoms): 241 s on 16 vCPUs (Intel Xeon).", "r²SCAN bands of a free sheet with spin–orbit coupling in VASP, on 36×36 k-points (3 atoms): 333 s on 16 vCPUs (AMD EPYC).", "r²SCAN+rVV10 relaxation of a free sheet in VASP, on 9×6 k-points (8 atoms): 1,278 s on 16 vCPUs (Intel Xeon).", "r²SCAN and HSE06 bands of a free sheet in VASP, on 12×10 k-points (8 atoms): 581 s on 60 vCPUs (AMD EPYC).", "r²SCAN bands of a free sheet with spin–orbit coupling in VASP, on 12×10 k-points (8 atoms): 486 s on 60 vCPUs (Intel Xeon).", "r²SCAN+rVV10 search for the stack's spacing in VASP, on 3×2 k-points (70 atoms): 1,011 s on 60 vCPUs (Intel Xeon).", "r²SCAN+rVV10 relaxation of the stack in VASP, on 3×2 k-points (70 atoms): 1,296 s on 60 vCPUs (Intel Xeon).", "r²SCAN+rVV10 energy and dipole of the stack in VASP, on 3×2 k-points (70 atoms): 457 s on 60 vCPUs (Intel Xeon).", "r²SCAN+rVV10 energy and dipole of the stack's lower sheet in VASP, on 3×2 k-points (30 atoms): 335 s on 60 vCPUs (AMD EPYC).", "r²SCAN+rVV10 energy and dipole of the stack's upper sheet in VASP, on 3×2 k-points (40 atoms): 441 s on 60 vCPUs (AMD EPYC)."]}